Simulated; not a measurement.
{"formula": "RbTi2Br9", "space_group": "P2/c", "property": "point defect", "of": {"defect": "Nb on Ti's site"}, "method": {"name": "r²SCAN+rVV10 supercell at one k-point, searched from several starting structures in PBEsol, corrected for its size, and set against HSE06's band edges", "program": "VASP 6.6.1, with our DFT code for the band edges and the permittivity, our DFT code for the search for higher spins, and pydefect 0.10.1 for the correction"}, "notes": ["Charges from +1 to −1 were calculated, in a supercell of 48 atoms whose images lie 11.6 Å apart. There, at one mean-value k-point, away from Γ, VASP relaxed eleven defect structures with PBEsol, and then, with r²SCAN+rVV10, the best at each charge that the defect held. A relaxation stops, often at its first step in the second functional, once it is predicted to gain under 4 meV more in the first or 8 meV in the second, and that gain is counted. One that runs out of steps may have up to 50 meV left. The size correction (after Kumagai and Oba) uses a static permittivity of 6.6 to 10.7 by axis.", "Where Nb has a partly filled d or f shell, its levels are less sure, since r²SCAN misplaces such a shell.", "The remaining notes are on the crystal's structure and ground state.", "The gap of a halide in r²SCAN+rVV10 is typically 25 to 35% too narrow, by our tests."], "caution": "Some of these results are doubtful; see the notes after them.", "values": {"host_band_gap_eV": 2.69, "stable_charges": [1, 0, -1], "transition_levels": [{"charges": "+1/0", "above_valence_band_eV": 1.54, "below_conduction_band_eV": 1.15}, {"charges": "0/-1", "above_valence_band_eV": 2.36, "below_conduction_band_eV": 0.33}], "formation_energy_with_fermi_level_at_valence_band_top_eV": {"+1": -1.15, "0": 0.39, "-1": 2.75}, "formation_energy_with_fermi_level_in_mid_gap_eV": 0.19, "growth_for_these_energies": {"chemical_potentials_from_elements_at_0_K_eV": {"Nb": -1.64, "Ti": -2.96}, "in_equilibrium_with": ["the phases into which the crystal would decompose, in its place", "solid TiBr₄ (structure by analogy)", "solid Nb₃Br₈ from the Materials Project", "solid TiBr₃ from the Materials Project"]}, "unpaired_electrons": {"+1": 0, "0": 1, "-1": null}, "capture_of_a_carrier": {"charge_before": 0, "captures": "hole", "zero_phonon_line_eV": 1.55, "relaxation_energy_eV": 0.46, "mean_phonon_energy_meV": 29, "huang_rhys_factor": null, "classical_barrier_to_nonradiative_capture_eV": null, "emission_peak_if_radiative_eV": 1.09, "emission_width_at_300_K_eV": 0.38}}, "structure": {"cell": {"a": 9.571, "b": 6.518, "c": 12.564, "beta": 113.09}, "sites": [["Rb", "2e", 0, 0.0856, 0.25], ["Ti", "4g", 0.3233, 0.245, 0.6321], ["Br", "2f", 0.5, 0.4571, 0.25], ["Br", "4g", 0.1067, 0.3985, 0.6534], ["Br", "4g", 0.2036, 0.0782, 0.0553], ["Br", "4g", 0.2944, 0.4022, 0.4541], ["Br", "4g", 0.4112, 0.0904, 0.8443]], "relaxed_in": "r²SCAN+rVV10", "starting_structure": "a guess, made by putting other elements into another crystal's structure, and relaxing or resizing it with learned potentials"}, "ground_state": {"method": "r²SCAN+rVV10", "program": "our DFT code", "energy_above_hull_meV_per_atom": 5, "magnetic_order": "none"}, "notes_on_the_results": {"notes": ["Aligned by the mean electrostatic potential, HSE06's valence-band top lies 0.44 eV below r²SCAN+rVV10's, and its conduction-band bottom 0.43 eV above r²SCAN+rVV10's, whose gap is 1.82 eV with the supercell's settings. Unless it is said below, a deep level stays put while those edges move, so its depth changes by that edge's shift.", "At a charge of +1, it has 6 Br at 2.43 to 2.69 Å, where Ti had 6 Br at 2.38 to 2.66 Å. At a charge of 0, with one unpaired electron and 88% of the atoms' spin on one Nb and one Ti, it has 6 Br at 2.48 to 2.64 Å, where Ti had 6 Br at 2.38 to 2.66 Å. At a charge of −1, with two unpaired electrons and 74% of the atoms' spin on one Nb and one Ti, it has 6 Br at 2.50 to 2.64 Å, where Ti had 6 Br at 2.38 to 2.66 Å.", "By these energies the crystal can't form from Br₂ at 1000 K and 1 bar (−1.08 eV for Br), so, of the growths that its competing phases allow, the one that needs the least of that gas is taken, whether or not it is the best. These energies put the crystal 5 meV per atom above its competing phases of other formulas, which is within the functional's error, so it is taken as level with them, which narrows the chemical potentials' range or fixes them.", "Where a closed shell's last filled and first empty orbitals lay close in energy and were at least partly localised, our DFT code relaxed it in r²SCAN+rVV10 both without spin and as a triplet. For the charge of −1, where they lay 0.25 eV apart, the triplet was then relaxed in VASP too, and there it lies 0.10 eV lower than the closed shell, and so takes its place. So the spin at −1 is unsure in r²SCAN+rVV10. No state with opposed spins and no net moment was sought.", "At a charge of 0 the defect can capture a hole from the valence-band top, which frees 1.55 eV. The atoms then move, by 3.4 amu^½ Å in mass-weighted distance, and give 0.46 eV to phonons, so the emission peaks at 1.09 eV. Of that relaxation, 0.15 eV is the correction for the cell's size, mostly for the ions' polarisation beyond it. The motion and its forces are only those within the cell. By the forces that set off that motion, the phonons' mean energy is 29 meV. That makes the band 0.27 eV wide at half its height in the cold, and 0.38 eV at 300 K. The classical barrier to capture and the Huang–Rhys factor are too sensitive to the small forces that were left on the initial structure to be given. Any error in HSE06's gap passes into these energies. Stiff modes rule the phonons' mean energy, so a Huang–Rhys factor made from it would be a lower bound. This isn't the light of a transition within Nb's own d or f shells, which wasn't calculated. The hole is taken from its band's edge, though by this method it first traps itself in this crystal, by 0.25 eV, which would lower the zero-phonon line by as much. In our tests in GaN, this method's emission peaks were 0.15 to 0.9 eV too low.", "With the Fermi level less than 1.15 eV above the valence-band top its energy is below zero, so it would form until it had pushed the Fermi level back.", "The level (0/−1) lies inside r²SCAN's own conduction band, and would leave the gap if it moved with that edge to HSE06's. By this method, the last electron at a charge of −1 is bound hardly more deeply, if at all, than one that traps itself in the perfect crystal, which gains 0.24 eV with its self-interaction avoided. So it may belong or pass to the host, and that charge may not be stable. Each charge's spin was chosen at a k-point that splits degenerate levels, and in PBEsol unless another came close there or a triplet was run as above, so a higher one may be the true one. Only the nearest neighbours are listed, so longer bonds may be left out. HSE06 often makes so wide a gap too narrow, by a few tenths of an eV or, in the widest, by over 2 eV, so levels may lie further from one edge or both than is given, and one just inside the true gap may be missed. The edges' error also passes into the formation energies of charged states, and of those with a shallow or localised carrier."], "on_the_method": {"known_error": "Twenty donors' levels were 0.15 eV from measured ones on average, but the seven deeper than 0.1 eV were 0.4 off and the worst 1.4; formation energies were 0.5 eV off for Schottky and Frenkel pairs, nearly all in halides, and a like calculation of neutral oxygen vacancies was 0.8 eV off."}}, "run_times": {"this_property": ["Our DFT code, r²SCAN single point (24 atoms, 12 k-points): 10 s on 4 vCPUs (Intel Xeon).", "Our DFT code, r²SCAN single point (24 atoms, 60 k-points): 14 s on 16 vCPUs (Intel Xeon).", "Our DFT code, r²SCAN single point with band energies, 4 runs (24 atoms): from 10 s (45 k-points, bands at 4 k-points) to 16 s (12 k-points, bands at 55 k-points) on 16 vCPUs, summing to 54 s.", "Our DFT code, HSE06 single point with band energies (24 atoms, 12 k-points, bands at 3 k-points): 2.4 min on 32 vCPUs (Intel Xeon).", "Our DFT code, r²SCAN DFPT Γ-point phonons, permittivity and Born charges with their ground state (24 atoms, 24 k-points, further k-points of its own for the field's response): 94 s on 16 vCPUs (AMD EPYC).", "pydefect, finite-size charge corrections, 14 runs: 2 to 4 s each on 4 vCPUs (AMD EPYC), summing to 31 s.", "Our DFT code, r²SCAN+rVV10 relaxation of a supercell's atoms, to compare its spins, 2 runs (48 atoms, 1 k-point): 65 s (3 steps) and 4.2 min (spin-polarised, 4 steps) on 4 vCPUs (Intel Xeon).", "Its runs, timed or not, include those on the perfect crystal, and any on an element, but not those behind its hull of competing phases."]}}